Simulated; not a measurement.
{"series": "Cl, at the dangling bond that H109 leaves in a stack of SiO₂ on relaxed Si₀.₇₅Ge₀.₂₅(001), and in stacks of the same bonding, by the channel's share of Ge", "what_changes": "the channel's share of Ge", "about": "These values are gathered from the members' own records, and the series may have further members that aren't given here. A pair of members is compared in the methods that have both. The methods disagree on it if two put it in opposite orders, each by more than any stated margin, and it's otherwise too close to tell if one is within that margin. Signs are counted likewise. A percentage is null where the mean size is within the margin. Agreement between methods doesn't show that they're right.", "quantities": [{"quantity": "the binding energy against the free atoms or radicals, in eV, with the Fermi level at mid-gap in the material that each member names", "methods_and_checks": [{"for": ["25%: a dangling bond on Ge, backed by three Si, with Si₀.₇₅Ge₀.₂₅"], "about": "Plane-wave PAW DFT, with waves that fade out about a cutoff of 510 eV and end at 561, the one k-point (¼, ¼, ¼) and 0.01 eV of Gaussian smearing. The meta-GGA r²SCAN and the screened hybrid HSE06 each relaxed all the atoms, at a fixed lattice. The learned potential PET-MAD proposed the forms. Each defect is in its lowest held charge, and a group such as OH is whole unless a note says otherwise. A layer's band edges are calculated apart, in the same functional on a k-mesh, and lined up by the potential at its inner atoms. They are the bulk material's, and lack a thin layer's confinement, though a monolayer's are those of the lone sheet. A crystal's have r²SCAN's shift from spin–orbit coupling, which nothing else has, and a glass's lie in the tails of its bands. Against 10 measured activation energies of H₂'s reaction with dangling bonds and of the H's loss, with zero-point terms, HSE06 was 0.35 eV off on average (16% of their size). That missed our marks, but beat predicting no change between like cases. The others' mean misses were: HISS 0.36 eV (17%), r²SCAN 0.39 eV (18%). At the Si and Ge of a channel, its barriers counted from H₂ in the gas were on average 0.33 eV too low (21%), and its energies to free an H atom 0.48 eV too high (18%). Some of the measured barriers count from H₂ dissolved in the oxide, which could move that first error by 0.1 eV (6%) either way. Those are all in Si, SiGe, SiC or SiO₂, and no other material's, passivant's or step's energy was checked. r²SCAN's anharmonic X–H stretches were on average 2.6% from 12 measured ones, some of them on free surfaces. That failed our check, as it did no better between like cases than predicting no change. Against 10 measured levels of dangling bonds at Si and SiC under SiO₂, HSE06 was 0.58 eV off on average (28% of the gap). That failed our check, as it did no better between like cases than predicting no change. On Si its +1/0 levels were on average 0.31 eV too low (28%), and its 0/−1 levels 0.13 eV too high (12%). On SiC those of a C adatom over a second-layer C, which may not be the measured centre, were 2.01 eV too high (62%). Against 46 measured levels of main-group defects in bulk crystals, placed in the middle of such stacks' channels, HSE06 gave a value for 43, and was 0.13 eV off on average (7% of the gap). That missed our marks, but beat predicting no change between like cases. Against 24 measured levels of transition metals placed likewise, HSE06 was 0.18 eV off on average (13% of the gap). That passed our check. Against 9 measured levels in insulators, which are less surely assigned, HSE06 gave a value for 7, and was 0.54 eV off on average (8% of the insulator's calculated gap), mostly too low. That missed our marks, but beat predicting no change between like cases. Against 36 measured valence offsets at insulators, HSE06 was 0.73 eV off on average (36% of their size), mostly too low. That missed our marks, but beat predicting no change between like cases. HSE06's isotropic hyperfine couplings were a median of 22% from 9 measured ones. That missed our marks, but beat predicting no change between like cases. On SiO₂ on relaxed Si₀.₇₅Ge₀.₂₅(001): The alloy's order has two planes of pure Si and two of half Ge in turn, which a trend with depth will follow."}, {"for": ["50%: a dangling bond on Ge, backed by two Si and one Ge, with Si₀.₅Ge₀.₅"], "about": "Plane-wave PAW DFT, with waves that fade out about a cutoff of 510 eV and end at 561, the one k-point (¼, ¼, ¼) and 0.01 eV of Gaussian smearing. The meta-GGA r²SCAN and the screened hybrid HSE06 each relaxed all the atoms, at a fixed lattice. The learned potential PET-MAD proposed the forms. Each defect is in its lowest held charge, and a group such as OH is whole unless a note says otherwise. A layer's band edges are calculated apart, in the same functional on a k-mesh, and lined up by the potential at its inner atoms. They are the bulk material's, and lack a thin layer's confinement, though a monolayer's are those of the lone sheet. A crystal's have r²SCAN's shift from spin–orbit coupling, which nothing else has, and a glass's lie in the tails of its bands. Against 10 measured activation energies of H₂'s reaction with dangling bonds and of the H's loss, with zero-point terms, HSE06 was 0.35 eV off on average (16% of their size). That missed our marks, but beat predicting no change between like cases. The others' mean misses were: HISS 0.36 eV (17%), r²SCAN 0.39 eV (18%). At the Si and Ge of a channel, its barriers counted from H₂ in the gas were on average 0.33 eV too low (21%), and its energies to free an H atom 0.48 eV too high (18%). Some of the measured barriers count from H₂ dissolved in the oxide, which could move that first error by 0.1 eV (6%) either way. Those are all in Si, SiGe, SiC or SiO₂, and no other material's, passivant's or step's energy was checked. r²SCAN's anharmonic X–H stretches were on average 2.6% from 12 measured ones, some of them on free surfaces. That failed our check, as it did no better between like cases than predicting no change. Against 10 measured levels of dangling bonds at Si and SiC under SiO₂, HSE06 was 0.58 eV off on average (28% of the gap). That failed our check, as it did no better between like cases than predicting no change. On Si its +1/0 levels were on average 0.31 eV too low (28%), and its 0/−1 levels 0.13 eV too high (12%). On SiC those of a C adatom over a second-layer C, which may not be the measured centre, were 2.01 eV too high (62%). Against 46 measured levels of main-group defects in bulk crystals, placed in the middle of such stacks' channels, HSE06 gave a value for 43, and was 0.13 eV off on average (7% of the gap). That missed our marks, but beat predicting no change between like cases. Against 24 measured levels of transition metals placed likewise, HSE06 was 0.18 eV off on average (13% of the gap). That passed our check. Against 9 measured levels in insulators, which are less surely assigned, HSE06 gave a value for 7, and was 0.54 eV off on average (8% of the insulator's calculated gap), mostly too low. That missed our marks, but beat predicting no change between like cases. Against 36 measured valence offsets at insulators, HSE06 was 0.73 eV off on average (36% of their size), mostly too low. That missed our marks, but beat predicting no change between like cases. HSE06's isotropic hyperfine couplings were a median of 22% from 9 measured ones. That missed our marks, but beat predicting no change between like cases. For SiO₂ on relaxed Si₀.₅Ge₀.₅(001), the HSE06 barrier for electrons from Si₀.₅Ge₀.₅ into amorphous SiO₂, as a mean over its interfaces, is 0.82 eV (27%) under one laboratory's measurement. "}, {"for": ["75%: a dangling bond on Ge, backed by two Ge and one Si, with Si₀.₂₅Ge₀.₇₅"], "about": "Plane-wave PAW DFT, with waves that fade out about a cutoff of 510 eV and end at 561, the one k-point (¼, ¼, ¼) and 0.01 eV of Gaussian smearing. The meta-GGA r²SCAN and the screened hybrid HSE06 each relaxed all the atoms, at a fixed lattice. The learned potential PET-MAD proposed the forms. Each defect is in its lowest held charge, and a group such as OH is whole unless a note says otherwise. A layer's band edges are calculated apart, in the same functional on a k-mesh, and lined up by the potential at its inner atoms. They are the bulk material's, and lack a thin layer's confinement, though a monolayer's are those of the lone sheet. A crystal's have r²SCAN's shift from spin–orbit coupling, which nothing else has, and a glass's lie in the tails of its bands. Against 10 measured activation energies of H₂'s reaction with dangling bonds and of the H's loss, with zero-point terms, HSE06 was 0.35 eV off on average (16% of their size). That missed our marks, but beat predicting no change between like cases. The others' mean misses were: HISS 0.36 eV (17%), r²SCAN 0.39 eV (18%). At the Si and Ge of a channel, its barriers counted from H₂ in the gas were on average 0.33 eV too low (21%), and its energies to free an H atom 0.48 eV too high (18%). Some of the measured barriers count from H₂ dissolved in the oxide, which could move that first error by 0.1 eV (6%) either way. Those are all in Si, SiGe, SiC or SiO₂, and no other material's, passivant's or step's energy was checked. r²SCAN's anharmonic X–H stretches were on average 2.6% from 12 measured ones, some of them on free surfaces. That failed our check, as it did no better between like cases than predicting no change. Against 10 measured levels of dangling bonds at Si and SiC under SiO₂, HSE06 was 0.58 eV off on average (28% of the gap). That failed our check, as it did no better between like cases than predicting no change. On Si its +1/0 levels were on average 0.31 eV too low (28%), and its 0/−1 levels 0.13 eV too high (12%). On SiC those of a C adatom over a second-layer C, which may not be the measured centre, were 2.01 eV too high (62%). Against 46 measured levels of main-group defects in bulk crystals, placed in the middle of such stacks' channels, HSE06 gave a value for 43, and was 0.13 eV off on average (7% of the gap). That missed our marks, but beat predicting no change between like cases. Against 24 measured levels of transition metals placed likewise, HSE06 was 0.18 eV off on average (13% of the gap). That passed our check. Against 9 measured levels in insulators, which are less surely assigned, HSE06 gave a value for 7, and was 0.54 eV off on average (8% of the insulator's calculated gap), mostly too low. That missed our marks, but beat predicting no change between like cases. Against 36 measured valence offsets at insulators, HSE06 was 0.73 eV off on average (36% of their size), mostly too low. That missed our marks, but beat predicting no change between like cases. HSE06's isotropic hyperfine couplings were a median of 22% from 9 measured ones. That missed our marks, but beat predicting no change between like cases. For SiO₂ on relaxed Si₀.₂₅Ge₀.₇₅(001), the HSE06 barrier for electrons from Si₀.₂₅Ge₀.₇₅ into amorphous SiO₂, as a mean over its interfaces, is 0.81 eV (26%) under one laboratory's measurement. On SiO₂ on relaxed Si₀.₂₅Ge₀.₇₅(001): The alloy's order has two planes of pure Ge and two of half Ge in turn, which a trend with depth will follow."}], "members": [{"member": "25%: a dangling bond on Ge, backed by three Si, with Si₀.₇₅Ge₀.₂₅", "note": "At mid-gap HSE06 has the charge −1 when bare, and 0 with the passivant. The stack was built round an H atom at this site, so a larger passivant may have less room than one that was there as the insulator grew.", "HSE06": 2.89, "HISS": 3.14, "r²SCAN": 2.98}, {"member": "50%: a dangling bond on Ge, backed by two Si and one Ge, with Si₀.₅Ge₀.₅", "note": "At mid-gap HSE06 has the charge −1 when bare, and 0 with the passivant. The stack was built round an H atom at this site, so a larger passivant may have less room than one that was there as the insulator grew.", "HSE06": 2.93, "HISS": 3.15, "r²SCAN": 3.04}, {"member": "75%: a dangling bond on Ge, backed by two Ge and one Si, with Si₀.₂₅Ge₀.₇₅", "note": "At mid-gap HSE06 has the charge −1 when bare, and 0 with the passivant. The stack was built round an H atom at this site, so a larger passivant may have less room than one that was there as the insulator grew.", "HSE06": 2.87, "HISS": 3.07, "r²SCAN": 3.0}], "agreement": {"margin": 0.05, "all methods": {"on_each_member's_sign": {"agree": 3, "disagree": 0}, "on_each_pair's_order": {"agree": 0, "disagree": 0, "too_close_to_tell": 3}}, "HISS against HSE06": {"on_each_member's_sign": {"agree": 3, "disagree": 0}, "on_each_pair's_order": {"agree": 1, "disagree": 0, "too_close_to_tell": 2}, "mean_difference": 0.223, "mean_absolute_difference_as_percent_of_the_mean_size": 7.7, "mean_absolute_difference_in_changes_between_members_as_percent_of_their_mean_size": null}, "r²SCAN against HSE06": {"on_each_member's_sign": {"agree": 3, "disagree": 0}, "on_each_pair's_order": {"agree": 0, "disagree": 0, "too_close_to_tell": 3}, "mean_difference": 0.11, "mean_absolute_difference_as_percent_of_the_mean_size": 3.8, "mean_absolute_difference_in_changes_between_members_as_percent_of_their_mean_size": null}}}, {"quantity": "the energy that passivation takes up, in eV, with atoms exchanged with their elements and the Fermi level at mid-gap in the material that each member names", "methods_and_checks": [{"for": ["25%: a dangling bond on Ge, backed by three Si, with Si₀.₇₅Ge₀.₂₅"], "about": "Plane-wave PAW DFT, with waves that fade out about a cutoff of 510 eV and end at 561, the one k-point (¼, ¼, ¼) and 0.01 eV of Gaussian smearing. The meta-GGA r²SCAN and the screened hybrid HSE06 each relaxed all the atoms, at a fixed lattice. The learned potential PET-MAD proposed the forms. Each defect is in its lowest held charge, and a group such as OH is whole unless a note says otherwise. A layer's band edges are calculated apart, in the same functional on a k-mesh, and lined up by the potential at its inner atoms. They are the bulk material's, and lack a thin layer's confinement, though a monolayer's are those of the lone sheet. A crystal's have r²SCAN's shift from spin–orbit coupling, which nothing else has, and a glass's lie in the tails of its bands. Against 10 measured activation energies of H₂'s reaction with dangling bonds and of the H's loss, with zero-point terms, HSE06 was 0.35 eV off on average (16% of their size). That missed our marks, but beat predicting no change between like cases. The others' mean misses were: HISS 0.36 eV (17%), r²SCAN 0.39 eV (18%). At the Si and Ge of a channel, its barriers counted from H₂ in the gas were on average 0.33 eV too low (21%), and its energies to free an H atom 0.48 eV too high (18%). Some of the measured barriers count from H₂ dissolved in the oxide, which could move that first error by 0.1 eV (6%) either way. Those are all in Si, SiGe, SiC or SiO₂, and no other material's, passivant's or step's energy was checked. r²SCAN's anharmonic X–H stretches were on average 2.6% from 12 measured ones, some of them on free surfaces. That failed our check, as it did no better between like cases than predicting no change. Against 10 measured levels of dangling bonds at Si and SiC under SiO₂, HSE06 was 0.58 eV off on average (28% of the gap). That failed our check, as it did no better between like cases than predicting no change. On Si its +1/0 levels were on average 0.31 eV too low (28%), and its 0/−1 levels 0.13 eV too high (12%). On SiC those of a C adatom over a second-layer C, which may not be the measured centre, were 2.01 eV too high (62%). Against 46 measured levels of main-group defects in bulk crystals, placed in the middle of such stacks' channels, HSE06 gave a value for 43, and was 0.13 eV off on average (7% of the gap). That missed our marks, but beat predicting no change between like cases. Against 24 measured levels of transition metals placed likewise, HSE06 was 0.18 eV off on average (13% of the gap). That passed our check. Against 9 measured levels in insulators, which are less surely assigned, HSE06 gave a value for 7, and was 0.54 eV off on average (8% of the insulator's calculated gap), mostly too low. That missed our marks, but beat predicting no change between like cases. Against 36 measured valence offsets at insulators, HSE06 was 0.73 eV off on average (36% of their size), mostly too low. That missed our marks, but beat predicting no change between like cases. HSE06's isotropic hyperfine couplings were a median of 22% from 9 measured ones. That missed our marks, but beat predicting no change between like cases. On SiO₂ on relaxed Si₀.₇₅Ge₀.₂₅(001): The alloy's order has two planes of pure Si and two of half Ge in turn, which a trend with depth will follow."}, {"for": ["50%: a dangling bond on Ge, backed by two Si and one Ge, with Si₀.₅Ge₀.₅"], "about": "Plane-wave PAW DFT, with waves that fade out about a cutoff of 510 eV and end at 561, the one k-point (¼, ¼, ¼) and 0.01 eV of Gaussian smearing. The meta-GGA r²SCAN and the screened hybrid HSE06 each relaxed all the atoms, at a fixed lattice. The learned potential PET-MAD proposed the forms. Each defect is in its lowest held charge, and a group such as OH is whole unless a note says otherwise. A layer's band edges are calculated apart, in the same functional on a k-mesh, and lined up by the potential at its inner atoms. They are the bulk material's, and lack a thin layer's confinement, though a monolayer's are those of the lone sheet. A crystal's have r²SCAN's shift from spin–orbit coupling, which nothing else has, and a glass's lie in the tails of its bands. Against 10 measured activation energies of H₂'s reaction with dangling bonds and of the H's loss, with zero-point terms, HSE06 was 0.35 eV off on average (16% of their size). That missed our marks, but beat predicting no change between like cases. The others' mean misses were: HISS 0.36 eV (17%), r²SCAN 0.39 eV (18%). At the Si and Ge of a channel, its barriers counted from H₂ in the gas were on average 0.33 eV too low (21%), and its energies to free an H atom 0.48 eV too high (18%). Some of the measured barriers count from H₂ dissolved in the oxide, which could move that first error by 0.1 eV (6%) either way. Those are all in Si, SiGe, SiC or SiO₂, and no other material's, passivant's or step's energy was checked. r²SCAN's anharmonic X–H stretches were on average 2.6% from 12 measured ones, some of them on free surfaces. That failed our check, as it did no better between like cases than predicting no change. Against 10 measured levels of dangling bonds at Si and SiC under SiO₂, HSE06 was 0.58 eV off on average (28% of the gap). That failed our check, as it did no better between like cases than predicting no change. On Si its +1/0 levels were on average 0.31 eV too low (28%), and its 0/−1 levels 0.13 eV too high (12%). On SiC those of a C adatom over a second-layer C, which may not be the measured centre, were 2.01 eV too high (62%). Against 46 measured levels of main-group defects in bulk crystals, placed in the middle of such stacks' channels, HSE06 gave a value for 43, and was 0.13 eV off on average (7% of the gap). That missed our marks, but beat predicting no change between like cases. Against 24 measured levels of transition metals placed likewise, HSE06 was 0.18 eV off on average (13% of the gap). That passed our check. Against 9 measured levels in insulators, which are less surely assigned, HSE06 gave a value for 7, and was 0.54 eV off on average (8% of the insulator's calculated gap), mostly too low. That missed our marks, but beat predicting no change between like cases. Against 36 measured valence offsets at insulators, HSE06 was 0.73 eV off on average (36% of their size), mostly too low. That missed our marks, but beat predicting no change between like cases. HSE06's isotropic hyperfine couplings were a median of 22% from 9 measured ones. That missed our marks, but beat predicting no change between like cases. For SiO₂ on relaxed Si₀.₅Ge₀.₅(001), the HSE06 barrier for electrons from Si₀.₅Ge₀.₅ into amorphous SiO₂, as a mean over its interfaces, is 0.82 eV (27%) under one laboratory's measurement. "}, {"for": ["75%: a dangling bond on Ge, backed by two Ge and one Si, with Si₀.₂₅Ge₀.₇₅"], "about": "Plane-wave PAW DFT, with waves that fade out about a cutoff of 510 eV and end at 561, the one k-point (¼, ¼, ¼) and 0.01 eV of Gaussian smearing. The meta-GGA r²SCAN and the screened hybrid HSE06 each relaxed all the atoms, at a fixed lattice. The learned potential PET-MAD proposed the forms. Each defect is in its lowest held charge, and a group such as OH is whole unless a note says otherwise. A layer's band edges are calculated apart, in the same functional on a k-mesh, and lined up by the potential at its inner atoms. They are the bulk material's, and lack a thin layer's confinement, though a monolayer's are those of the lone sheet. A crystal's have r²SCAN's shift from spin–orbit coupling, which nothing else has, and a glass's lie in the tails of its bands. Against 10 measured activation energies of H₂'s reaction with dangling bonds and of the H's loss, with zero-point terms, HSE06 was 0.35 eV off on average (16% of their size). That missed our marks, but beat predicting no change between like cases. The others' mean misses were: HISS 0.36 eV (17%), r²SCAN 0.39 eV (18%). At the Si and Ge of a channel, its barriers counted from H₂ in the gas were on average 0.33 eV too low (21%), and its energies to free an H atom 0.48 eV too high (18%). Some of the measured barriers count from H₂ dissolved in the oxide, which could move that first error by 0.1 eV (6%) either way. Those are all in Si, SiGe, SiC or SiO₂, and no other material's, passivant's or step's energy was checked. r²SCAN's anharmonic X–H stretches were on average 2.6% from 12 measured ones, some of them on free surfaces. That failed our check, as it did no better between like cases than predicting no change. Against 10 measured levels of dangling bonds at Si and SiC under SiO₂, HSE06 was 0.58 eV off on average (28% of the gap). That failed our check, as it did no better between like cases than predicting no change. On Si its +1/0 levels were on average 0.31 eV too low (28%), and its 0/−1 levels 0.13 eV too high (12%). On SiC those of a C adatom over a second-layer C, which may not be the measured centre, were 2.01 eV too high (62%). Against 46 measured levels of main-group defects in bulk crystals, placed in the middle of such stacks' channels, HSE06 gave a value for 43, and was 0.13 eV off on average (7% of the gap). That missed our marks, but beat predicting no change between like cases. Against 24 measured levels of transition metals placed likewise, HSE06 was 0.18 eV off on average (13% of the gap). That passed our check. Against 9 measured levels in insulators, which are less surely assigned, HSE06 gave a value for 7, and was 0.54 eV off on average (8% of the insulator's calculated gap), mostly too low. That missed our marks, but beat predicting no change between like cases. Against 36 measured valence offsets at insulators, HSE06 was 0.73 eV off on average (36% of their size), mostly too low. That missed our marks, but beat predicting no change between like cases. HSE06's isotropic hyperfine couplings were a median of 22% from 9 measured ones. That missed our marks, but beat predicting no change between like cases. For SiO₂ on relaxed Si₀.₂₅Ge₀.₇₅(001), the HSE06 barrier for electrons from Si₀.₂₅Ge₀.₇₅ into amorphous SiO₂, as a mean over its interfaces, is 0.81 eV (26%) under one laboratory's measurement. On SiO₂ on relaxed Si₀.₂₅Ge₀.₇₅(001): The alloy's order has two planes of pure Ge and two of half Ge in turn, which a trend with depth will follow."}], "members": [{"member": "25%: a dangling bond on Ge, backed by three Si, with Si₀.₇₅Ge₀.₂₅", "note": "At mid-gap HSE06 has the charge −1 when bare, and 0 with the passivant. The stack was built round an H atom at this site, so a larger passivant may have less room than one that was there as the insulator grew.", "HSE06": -1.59, "HISS": -1.93, "r²SCAN": -1.69}, {"member": "50%: a dangling bond on Ge, backed by two Si and one Ge, with Si₀.₅Ge₀.₅", "note": "At mid-gap HSE06 has the charge −1 when bare, and 0 with the passivant. The stack was built round an H atom at this site, so a larger passivant may have less room than one that was there as the insulator grew.", "HSE06": -1.62, "HISS": -1.94, "r²SCAN": -1.74}, {"member": "75%: a dangling bond on Ge, backed by two Ge and one Si, with Si₀.₂₅Ge₀.₇₅", "note": "At mid-gap HSE06 has the charge −1 when bare, and 0 with the passivant. The stack was built round an H atom at this site, so a larger passivant may have less room than one that was there as the insulator grew.", "HSE06": -1.56, "HISS": -1.86, "r²SCAN": -1.71}], "agreement": {"margin": 0.05, "all methods": {"on_each_member's_sign": {"agree": 3, "disagree": 0}, "on_each_pair's_order": {"agree": 0, "disagree": 0, "too_close_to_tell": 3}}, "HISS against HSE06": {"on_each_member's_sign": {"agree": 3, "disagree": 0}, "on_each_pair's_order": {"agree": 1, "disagree": 0, "too_close_to_tell": 2}, "mean_difference": -0.32, "mean_absolute_difference_as_percent_of_the_mean_size": 20.1, "mean_absolute_difference_in_changes_between_members_as_percent_of_their_mean_size": null}, "r²SCAN against HSE06": {"on_each_member's_sign": {"agree": 3, "disagree": 0}, "on_each_pair's_order": {"agree": 0, "disagree": 0, "too_close_to_tell": 3}, "mean_difference": -0.123, "mean_absolute_difference_as_percent_of_the_mean_size": 7.8, "mean_absolute_difference_in_changes_between_members_as_percent_of_their_mean_size": null}}}]}